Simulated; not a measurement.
{"formula": "BaO", "space_group": "Fm-3m", "property": "a first look at the mean thermal expansion and, from orthorhombic up, each axis's", "method": {"name": "quasi-harmonic phonons in a learned potential, starting from the crystal as relaxed in r²SCAN", "program": "the learned potential PET-MAD", "settings": {"potential": "PET-MAD"}, "run_in": "PET-MAD", "by_quantity": ["bulk modulus: PET-MAD, Reuss's bound at 300 K, on a structure that the potential relaxed and DFT didn't", "Grüneisen parameter, linear thermal expansion: PET-MAD, quasi-harmonic to first order, on a structure that the potential relaxed and DFT didn't, at 300 K", "heat capacity: PET-MAD, quasi-harmonic to first order, at constant pressure, on a structure that the potential relaxed and DFT didn't, at 300 K", "mean linear thermal expansion: PET-MAD, quasi-harmonic to first order, on a structure that the potential relaxed and DFT didn't"], "in_general": "The potential, not DFT, relaxes the crystal, whose phonons are calculated with it pulled and pushed. Grüneisen's relation gives the expansion, at the volume of 0 K. A potential's phonons can change erratically with strain. Which axis expands most is often wrong. The potential gives the forces and stresses. Our own scripts relax the crystal and take its compliance and force constants by finite differences, phonopy interpolates those, and the scripts sum over the modes.", "caveats": ["This first-order formula was chosen here over the full quasi-harmonic one because it matched measured expansions better, and this crystal may have been among those compared."]}, "structure": {"cell": {"a": 5.544}, "sites": [["Ba", "4a", 0, 0, 0], ["O", "4b", 0.5, 0.5, 0.5]], "relaxed_in": "r²SCAN", "starting_structure": "a measured one from the Crystallography Open Database"}, "values": {"mean_linear_thermal_expansion_at_300_K_by_a_learned_potential_in_10⁻⁶/K": 13.0, "mean_linear_thermal_expansion_from_300_to_1000_K_by_a_learned_potential_in_10⁻⁶/K": 13.4, "mean_Grüneisen_parameter_at_300_K_by_a_learned_potential": 1.55, "thermal_pressure_coefficient_at_300_K_by_a_learned_potential_in_MPa/K": 2.83, "Reuss_bulk_modulus_at_300_K_by_a_learned_potential_in_GPa": "70.8 (and 73.8 at 0 K without vibrations)", "heat_capacity_at_constant_pressure_at_300_K_by_a_learned_potential_in_J/(K·mol_of_atoms)": 23.9, "thermal_expansion_along_a_at_300_K_by_a_learned_potential_in_10⁻⁶/K": 13.0, "thermal_expansion_along_b_at_300_K_by_a_learned_potential_in_10⁻⁶/K": 13.0, "thermal_expansion_along_c_at_300_K_by_a_learned_potential_in_10⁻⁶/K": 13.0}, "notes_on_the_results": {"notes": ["Thermal expansion, quasi-harmonic to first order, in the learned potential PET-MAD, which learned r²SCAN. The potential itself relaxed the crystal, to 21.27 Å³ per atom, and every value here is for that structure, which DFT didn't relax. The phonons are on a dense mesh, with the crystal pulled and pushed a little. It leaves out electrons, spins, defects, melting and other changes of phase, and any anharmonicity beyond the modes' shift with strain.", "At 300 K the mean linear coefficient is 13.0 × 10⁻⁶/K. The mean coefficient is 9.5 at 100 K, 12.2 at 200 K, 13.3 at 400 K, 13.4 at 500 K, 13.5 at 700 K, 13.6 at 1000 K and 13.6 at 1300 K, and averages 13.4 from 300 to 1000 K. The modes and the stiffness are kept as at 0 K, so a real crystal's coefficient usually rises further when hot.", "At 300 K the coefficient is the mean Grüneisen parameter, 1.55, times the heat capacity, 1.82 J/(K cm³), over three times the bulk modulus, 72.8 GPa by Reuss's bound, all at the volume that zero-point motion gives at 0 K. The first two multiply to the thermal pressure coefficient, by which the pressure rises at fixed volume: 2.83 MPa/K.", "The lower half of the modes, at 91 cm⁻¹ on average and with 94% of their kinetic energy on Ba, have a Grüneisen parameter of 1.64, and add 7.1 × 10⁻⁶/K to the mean coefficient. For the upper half (230 cm⁻¹, 94% on O) those are 1.46 and 5.8.", "Zero-point motion changes the static crystal's volume by +0.43%, and warming to 300 K by a further +0.86%. That takes the bulk modulus from the static crystal's 73.8 GPa to 70.8. The heat capacity at 300 K is 23.5 J/(K·mol of atoms) at constant volume, and 23.9 at constant pressure."]}, "run_times": {"this_calculation": ["The learned potential PET-MAD, relaxation (2 atoms): 11 s on 4 vCPUs (AMD EPYC).", "The learned potential PET-MAD, relaxation, and quasi-harmonic phonons in supercells (2-atom unit cell): 37 s on 4 vCPUs (AMD EPYC).", "Together these used 3.2 vCPU-minutes."]}}